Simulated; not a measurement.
{"formula": "GeSe2", "space_group": "I-42d", "property": "point defect", "of": {"defect": "interstitial Se"}, "method": {"name": "r²SCAN+rVV10 supercell at one k-point, searched from several starting structures in PBEsol, corrected for its size, and set against HSE06's band edges", "program": "VASP 6.6.1, with our DFT code for the band edges and the permittivity, and pydefect 0.10.1 for the correction", "known_error": "This sort of defect wasn't checked systematically, but donors' levels deeper than 0.1 eV were 0.4 eV from measured ones on average, and anion vacancies' 0.6 eV; formation energies were 0.5 eV off for Schottky and Frenkel pairs, nearly all in halides, and a like calculation of neutral oxygen vacancies was 0.8 eV off."}, "notes": ["Charges from 0 to −2 were calculated, in a supercell of 48 atoms whose images lie 11.6 Å apart. There, at one mean-value k-point, away from Γ, VASP relaxed 13 defect structures with PBEsol, and then, with r²SCAN+rVV10, the best at each charge that the defect held. A relaxation stops, often at its first step in the second functional, once it is predicted to gain under 4 meV more in the first or 8 meV in the second, and that gain is counted. One that runs out of steps may have up to 50 meV left. The size correction (after Kumagai and Oba) uses a static permittivity of 9.4 to 10.5 by axis.", "Each charge's spin was chosen in PBEsol, at a k-point that splits degenerate levels, so a higher one may be the true one. Only the nearest neighbours are listed, so longer bonds may be left out.", "The remaining notes are on the crystal's structure and ground state.", "The gap in r²SCAN+rVV10 is typically 20 to 30% too narrow, by our tests."], "caution": "Some of these results are doubtful; see the notes after them.", "values": {"stable_charges": null, "transition_levels": null, "formation_energy_with_fermi_level_at_valence_band_top_eV": null, "formation_energy_with_fermi_level_in_mid_gap_eV": null}, "structure": {"cell": {"a": 5.796, "c": 9.631}, "sites": [["Ge", "4a", 0, 0, 0], ["Se", "8d", 0.2475, 0.25, 0.125]], "relaxed_in": "r²SCAN+rVV10", "starting_structure": "a calculated one from the Materials Project"}, "ground_state": {"method": "r²SCAN+rVV10", "program": "our DFT code", "energy_above_hull_meV_per_atom": 0, "magnetic_order": "none"}, "notes_on_the_results": {"notes": ["The band edges are HSE06's, by our DFT code, 2.4 eV apart. Aligned by the mean electrostatic potential, HSE06's valence-band top lies 0.26 eV below r²SCAN+rVV10's, and its conduction-band bottom 0.30 eV above r²SCAN+rVV10's, whose gap is 1.80 eV with the supercell's settings. Unless it is said below, a deep level stays put while those edges move, so its depth changes by that edge's shift.", "The defect's levels aren't settled, since at a charge of −2 the whole cell rearranged. Started from the same rearrangement, the perfect supercell gains nothing that matters in PBEsol, so the rearrangement is the defect's own, and reaches too far for this cell.", "The study goes on without counting those runs of the defect, so none of the numbers below is settled. As the Fermi level rises through the gap, the defect's charge goes from 0 to −1, then −2. (0/−1) lies 2.16 eV above the valence-band top and 0.21 eV below the conduction-band bottom. (−1/−2) lies 2.34 eV above the valence-band top and 0.03 eV below the conduction-band bottom.", "At a charge of −2, it has 1 Se at 2.36 Å and 2 Ge at 2.39 to 2.72 Å, and one Se atom has moved 1.3 Å away from it. At a charge of −1, with one unpaired electron and 68% of the atoms' spin on two Ge and four Se, it has 1 Se at 2.34 Å and 1 Ge at 2.38 Å, and one Se atom has moved 1.1 Å away from it. At a charge of 0, it has 1 Se at 2.37 Å and 1 Ge at 2.38 Å, and one Se atom has moved 1.1 Å away from it.", "Formation energy, not settled: 0.94 eV with the Fermi level in mid-gap (0.94 eV at the valence-band top and 0.70 eV at the conduction-band bottom), under the conditions of growth that favour the defect most, with a chemical potential, counted from the element at 0 K, of 0.00 eV for Se, in equilibrium with elemental Se. Under the conditions that favour it least, it costs 0.42 eV more.", "At a charge of −1 the defect can capture a hole from the valence-band top, which frees 2.16 eV. Its luminescence isn't settled, since its levels aren't, so these numbers are only for information. The atoms then move, by 6.7 amu^½ Å in mass-weighted distance, and give 0.60 eV to phonons, so the emission peaks at 1.56 eV. Of that relaxation, 0.05 eV is the correction for the cell's size, mostly for the ions' polarisation beyond it. The motion and its forces are only those within the cell. By the forces that set off that motion, the phonons' mean energy is 17 meV, and so the Huang–Rhys factor is 35. That makes the band 0.24 eV wide at half its height in the cold, and 0.42 eV at 300 K. The two states' parabolas cross 1.0 eV up, which is the classical barrier to capture without light. Any error in HSE06's gap passes into these energies.", "At a charge of −2 at least one starting structure didn't settle, or rearranged the whole cell, and is left out. No run was made at a positive charge, since the search stops where PBEsol shows no level of the defect's own for more holes, so such a state isn't ruled out. That near the conduction-band bottom, and at so high a charge, (−1/−2) may not lie in the gap at all, given the error of the correction for the cell's size.", "These further numbers aren't settled. Another state at a charge of −2 isn't counted, since the whole cell rearranged. If it is counted, then by r²SCAN+rVV10's own states, at 0, −1 and −2, (0/−2) lies 0.39 eV below the conduction-band bottom."]}, "run_times": {"this_property": ["Our DFT code, r²SCAN single point, 2 runs (6 atoms): 5 s (75 k-points) and 11 s (245 k-points) on 4 vCPUs (Intel Xeon 6975P-C).", "Our DFT code, r²SCAN single point with band energies, 3 runs (6 atoms): from 4 s (5×5×5 k-mesh, bands at 4 k-points) to 8 s (75 k-points, bands at 29 k-points) on 4 vCPUs, summing to 18 s.", "Our DFT code, HSE06 single point with band energies (6 atoms, 75 k-points, bands at 8 k-points): 40 s on 16 vCPUs (AMD EPYC).", "Our DFT code, r²SCAN DFPT Γ-point phonons, permittivity and Born charges with their ground state (6 atoms, 5×5×5 k-mesh, 5×5×5 k-mesh for the density and further k-points of its own for the field's response): 64 s on 4 vCPUs (Intel Xeon 6975P-C).", "pydefect, finite-size charge corrections, 10 runs: 2 s each on 4 vCPUs, summing to 20 s.", "Its runs, timed or not, include those on the perfect crystal, and any on an element, but not those behind its hull of competing phases."]}}